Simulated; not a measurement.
{"formula": "C13H6F5N", "space_group": "P-1", "property": "electric field gradients and quadrupole couplings", "method": {"name": "r²SCAN+rVV10", "program": "dft", "known_error": "In our tests on 74 crystals, 83 quadrupole couplings of various elements lay typically 10% from the measured ones, and within 25% four times in five, though small ones can be far off."}, "notes": ["The gradients are for atoms at rest. Vzz is the tensor's principal value of largest size. A coupling is the size of eQVzz/h, for the isotope's tabulated quadrupole moment Q (Stone, IAEA, INDC(NDS)-0833, 2021). A site's number counts its element's sites in the structure's order.", "Our tests had no ²H, and no ¹⁴N in a molecule. Where water or a CH₃, NH₃ or NH₄ group turns, a measured coupling is an average, and can be far smaller.", "The remaining notes are on the crystal's structure and ground state.", "In a crystal of molecules, the gap in r²SCAN+rVV10 was typically 35 to 45% narrower than by G₀W₀ in our tests."], "caution": "Some of these results are doubtful; see the notes after them.", "values": {"sites": {"C1": {"Vzz_1e21_V_per_m2": 1.11, "asymmetry": 0.27}, "C2": {"Vzz_1e21_V_per_m2": 3.35, "asymmetry": 0.6}, "C3": {"Vzz_1e21_V_per_m2": 3.38, "asymmetry": 0.29}, "C4": {"Vzz_1e21_V_per_m2": 2.85, "asymmetry": 0.35}, "C5": {"Vzz_1e21_V_per_m2": 2.37, "asymmetry": 0.82}, "C6": {"Vzz_1e21_V_per_m2": 4.22, "asymmetry": 0.41}, "C7": {"Vzz_1e21_V_per_m2": 2.87, "asymmetry": 0.23}, "C8": {"Vzz_1e21_V_per_m2": 3.88, "asymmetry": 0.61}, "C9": {"Vzz_1e21_V_per_m2": 4.37, "asymmetry": 0.56}, "C10": {"Vzz_1e21_V_per_m2": 4.26, "asymmetry": 0.54}, "C11": {"Vzz_1e21_V_per_m2": 2.57, "asymmetry": 0.2}, "C12": {"Vzz_1e21_V_per_m2": 4.15, "asymmetry": 0.42}, "C13": {"Vzz_1e21_V_per_m2": 3.16, "asymmetry": 0.53}, "H1": {"Vzz_1e21_V_per_m2": 2.61, "asymmetry": 0.07, "isotope": "2H", "quadrupole_coupling_size_MHz": 0.18, "highest_NQR_line_MHz": 0.138}, "H2": {"Vzz_1e21_V_per_m2": 2.86, "asymmetry": 0.07, "isotope": "2H", "quadrupole_coupling_size_MHz": 0.197, "highest_NQR_line_MHz": 0.152}, "H3": {"Vzz_1e21_V_per_m2": 2.83, "asymmetry": 0.09, "isotope": "2H", "quadrupole_coupling_size_MHz": 0.195, "highest_NQR_line_MHz": 0.151}, "H4": {"Vzz_1e21_V_per_m2": 2.86, "asymmetry": 0.07, "isotope": "2H", "quadrupole_coupling_size_MHz": 0.198, "highest_NQR_line_MHz": 0.152}, "H5": {"Vzz_1e21_V_per_m2": 2.89, "asymmetry": 0.07, "isotope": "2H", "quadrupole_coupling_size_MHz": 0.199, "highest_NQR_line_MHz": 0.153}, "H6": {"Vzz_1e21_V_per_m2": 2.81, "asymmetry": 0.07, "isotope": "2H", "quadrupole_coupling_size_MHz": 0.194, "highest_NQR_line_MHz": 0.149}, "N": {"Vzz_1e21_V_per_m2": -9.83, "asymmetry": 0.32, "Vzz_axis": "at 58° to its shortest bond (to C)", "isotope": "14N", "quadrupole_coupling_size_MHz": 4.86, "highest_NQR_line_MHz": 4.04}, "F1": {"Vzz_1e21_V_per_m2": 29.1, "asymmetry": 0.15}, "F2": {"Vzz_1e21_V_per_m2": 29.0, "asymmetry": 0.13}, "F3": {"Vzz_1e21_V_per_m2": 28.1, "asymmetry": 0.14}, "F4": {"Vzz_1e21_V_per_m2": 28.2, "asymmetry": 0.17}, "F5": {"Vzz_1e21_V_per_m2": 29.0, "asymmetry": 0.12}}}, "structure": {"cell": {"a": 5.565, "b": 9.189, "c": 10.671, "alpha": 69.23, "beta": 82.59, "gamma": 82.9}, "sites": [["C", "2i", 0.0008, 0.3059, 0.1119], ["C", "2i", 0.0316, 0.0635, 0.6339], ["C", "2i", 0.0353, 0.8231, 0.1912], ["C", "2i", 0.0493, 0.1941, 0.9258], ["C", "2i", 0.0701, 0.717, 0.0051], ["C", "2i", 0.1058, 0.5733, 0.7149], ["C", "2i", 0.1087, 0.0827, 0.7451], ["C", "2i", 0.1089, 0.3615, 0.3431], ["C", "2i", 0.1544, 0.6004, 0.828], ["C", "2i", 0.2146, 0.2415, 0.1746], ["C", "2i", 0.2536, 0.7513, 0.2462], ["C", "2i", 0.268, 0.2669, 0.2877], ["C", "2i", 0.3148, 0.7775, 0.3578], ["H", "2i", 0.1417, -0.0096, 0.5835], ["H", "2i", 0.2207, 0.129, 0.9558], ["H", "2i", 0.2419, 0.6539, 0.0378], ["H", "2i", 0.2797, 0.0243, 0.7826], ["H", "2i", 0.3763, 0.6762, 0.2037], ["H", "2i", 0.4829, 0.7227, 0.4018], ["N", "2i", 0.1777, 0.8688, 0.4178], ["F", "2i", 0.1625, 0.3887, 0.4497], ["F", "2i", 0.2643, 0.4853, 0.6619], ["F", "2i", 0.363, 0.532, 0.8814], ["F", "2i", 0.3786, 0.1513, 0.1256], ["F", "2i", 0.473, 0.202, 0.3438]], "relaxed_in": "r²SCAN+rVV10", "starting_structure": "a measured one from the Crystallography Open Database"}, "ground_state": {"method": "r²SCAN+rVV10", "program": "dft", "energy_above_hull_meV_per_atom": 375, "magnetic_order": "none"}, "notes_on_the_results": {"notes": ["By Löwdin's projections, N's p orbital along the axis of Vzz holds 1.62 electrons, and the two across it 1.14 each on average. These counts move charge from anions to cations, so they compare only between sites with like neighbours, and to about 0.03 electron. In our tests such counts followed large changes of a gradient, but not always those of about 10%.", "Where the asymmetry is near 1, Vzz's sign and axis say little.", "The remaining notes are on the crystal's structure and ground state.", "Its volume ends 9% smaller than in the measured structure from which it began. The calculation leaves out thermal and zero-point expansion."]}, "run_times": {"this_property": ["r²SCAN+rVV10 single point with electric field gradients (50 atoms, 84 k-points): 24 s on 16 vCPUs (Intel Xeon).", "r²SCAN+rVV10 single point (50 atoms, 84 k-points): 45 s on 16 vCPUs (Intel Xeon).", "Together these used 18 vCPU-minutes."]}}